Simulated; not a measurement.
{"formula": "CsYTe4", "space_group": "P4/nbm", "property": "effective masses", "method": {"name": "r²SCAN+rVV10 without spin–orbit coupling or phonons, as the bare bands' conductivity masses, averaged over each edge's carriers at 300 K", "program": "The DFT code and BoltzTraP2 26.3.1"}, "notes": ["A carrier's mass is the harmonic mean over directions.", "The distance to the next band is the least at one k-point, among the states within 0.1 eV of the edge.", "Spin–orbit coupling on its heavy atoms can change the masses markedly.", "Values are capped at 50 mₑ. A heavier mass is only rough, and the interpolation's noise can make it far too light.", "Coordinates of k are in the reciprocal axes of the conventional cell."], "caution": "Some of these results are doubtful; see the notes after them.", "values": {"electron_mass_mₑ": 0.61, "electron_masses_by_direction_mₑ": {"in the ab plane": 0.42, "along c": 4.6}, "electron_density_of_states_mass_mₑ": 2.4, "effective_density_of_conduction_states_at_300_K_per_cm3": 9.5e+19, "conduction_bottom_at": "near k = (0.29, 0.29, 0)", "distance_to_the_next_conduction_band_eV": 0.18, "hole_mass_mₑ": 0.39, "hole_masses_by_direction_mₑ": {"in the ab plane": 0.26, "along c": "over 50"}, "hole_density_of_states_mass_mₑ": 0.93, "effective_density_of_valence_states_at_300_K_per_cm3": 2.3e+19, "valence_top_at": "Γ", "distance_to_the_next_valence_band_eV": 0.73}, "structure": {"origin_choice": 2, "cell": {"a": 6.856, "c": 9.4}, "sites": [["Cs", "2a", 0.25, 0.25, 0], ["Y", "2b", 0.25, 0.25, 0.5], ["Te", "8m", 0.1055, 0.8945, 0.3063]], "relaxed_in": "r²SCAN+rVV10", "starting_structure": "a calculated one, made by putting other elements into a structure from the Materials Project or the Crystallography Open Database and relaxing it with the learned potential PET-OMat"}, "ground_state": {"method": "r²SCAN+rVV10", "program": "dft", "energy_above_hull_meV_per_atom": 0, "magnetic_order": "none"}, "notes_on_the_results": {"notes": ["Holes, whose edge lies at Γ: 0.26 mₑ in the ab plane and 66 along c, with a harmonic mean of 0.39. Their density-of-states mass, with all bands and valleys, is 0.93 mₑ. At the edge's own wavevector, the next band lies 0.81 eV lower. Among the states within 0.1 eV of the edge, that vertical distance falls to about 0.73 eV.", "The gap of these bands, 0.35 eV, is well under HSE06's with spin–orbit coupling, 0.65, so a light band's mass is probably too light.", "The remaining notes are on the crystal's structure and ground state.", "In r²SCAN+rVV10, a gap as narrow as this crystal's is often half the real one, or less."], "on_the_method": {"known_error": "These bands' gap is far from HSE06's, which our tests don't cover, and a light band's mass can then be off by a factor of two or more."}}, "run_times": {"this_property": ["r²SCAN+rVV10 single point with band energies, 6 runs (12 atoms, 64 k-points): from 9 s (bands at 20 k-points) to 49 s (bands at 248 k-points) on 16 vCPUs (Intel Xeon), summing to 3.2 min.", "r²SCAN+rVV10 single point with band energies (12 atoms, 64 k-points, bands at 1 k-point): 18 s on 4 vCPUs (Intel Xeon).", "BoltzTraP2, band interpolation and Boltzmann transport (12 atoms, 5 bands, 605 irreducible k-points): 6 s on 4 vCPUs (AMD EPYC).", "Together these used 53 vCPU-minutes."]}}